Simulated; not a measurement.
{"formula": "K2CaPaSe4", "space_group": "P2/m", "property": "magnetic ordering temperature, exchange couplings and magnons", "method": {"name": "r²SCAN linear response, with a classical Monte Carlo", "program": "The DFT code and UppASD 6.0.2", "known_error": "Our tests had too few crystals with such spins to give its error."}, "notes": ["The spins are turned slightly, with all the electrons free to relax, and the energy is mapped on E = −Σ J e·e over pairs of unit vectors, so a positive J favours parallel spins.", "The response is on a k-mesh of 72 points, with 172 empty bands and a smearing of 0.05 eV.", "The Curie–Weiss temperature is much rougher than an ordering temperature, and can have the wrong sign where couplings compete.", "With the same couplings, quantum spins S would have mean-field and Curie–Weiss temperatures (S + 1)/S times as large as these classical ones.", "The remaining notes are on the crystal's structure and ground state.", "Few compounds of Pa have been made, so a missing competing phase is likelier than usual.", "A partly filled 5f shell has several states in r²SCAN, and a calculation can end in one that is up to 0.1 eV per atom above the lowest, with another gap and another ranking of the magnetic orders.", "r²SCAN puts the filled 5f levels of protactinium too high and the empty ones too low, so the real gap may be much wider than r²SCAN's.", "With spin–orbit coupling a gap in r²SCAN+rVV10 is usually too narrow, so it needn't be nearer the real one than the gap without.", "r²SCAN+rVV10 can choose the wrong magnetic order, or give one to a crystal that really has none."], "caution": "Some of these results are doubtful; see the notes after them.", "structure": {"cell": {"a": 7.356, "b": 4.294, "c": 7.917, "beta": 108.06}, "sites": [["K", "1a", 0, 0, 0], ["K", "1e", 0.5, 0.5, 0], ["Ca", "1f", 0, 0.5, 0.5], ["Pa", "1g", 0.5, 0, 0.5], ["Se", "2m", 0.2482, 0, 0.7087], ["Se", "2n", 0.2715, 0.5, 0.2897]], "relaxed_in": "r²SCAN+rVV10", "starting_structure": "a calculated one from the Alexandria database"}, "values": {"neel_temperature_K": null}, "ground_state": {"method": "r²SCAN+rVV10", "program": "dft", "energy_above_hull_meV_per_atom": 3, "magnetic_order": "antiferromagnetic"}, "notes_on_the_results": {"notes": ["Because of the f moments of Pa, none of the figures below is given as a value.", "In this calculation it is an insulator. Its spins are Pa 1.01 μB, with what they induce around them. Spin–orbit coupling is left out, and the functional describes the f moments of Pa badly, so what follows may be far from the truth.", "The chief couplings in meV, each with the first atom's number of such neighbours and how their spins lie: Pa–Pa −0.47 (2 at 4.29 Å, opposed), +0.25 (2 at 7.36 Å, parallel), +0.04 (2 at 7.92 Å, parallel), −0.06 (4 at 8.52 Å, opposed), −0.07 (2 at 8.59 Å, parallel).", "All of one atom's couplings add up to: Pa +1.64 meV. In such a sum each counts as positive where it favours this order. The model fades them out between 7 and 14 Å, and each sum is of the faded ones, though the chief couplings are given whole. In the model, parallel spins lie 1.2 meV per spin above this order, with the structure held.", "In the model this order is stable against every small turn, so no spiral, canting or other order lies lower.", "In a classical Monte Carlo (UppASD) it orders at 3.9 K, against 6.3 K in mean field. The Curie–Weiss temperature is −3.0 K for these classical spins.", "Magnons, by UppASD's linear spin-wave theory without anisotropy: their band is 4.4 meV wide, and long waves travel at 2.1 km/s in the fastest direction and 0.79 in the slowest.", "In our tests this response put near neighbours' couplings up to about 4 meV too far in favour of the order that it started from. With couplings as weak as these, that can decide whether the order is stable, and raise its temperature and its magnons' energies and speeds.", "The remaining notes are on the crystal's structure and ground state.", "The ground state's moments on protactinium are the spins alone, without the orbital moments that spin–orbit coupling brings. The real moments on protactinium, and their order, may be quite different, or they may vanish."]}, "run_times": {"this_property": ["r²SCAN single point (16 atoms, 36 k-points, spin-polarised, light settings): 17 s on 16 vCPUs (Intel Xeon).", "r²SCAN single point with exchange couplings (16 atoms, 72 k-points, spin-polarised): 5.4 min on 32 vCPUs (Intel Xeon).", "UppASD, classical Heisenberg Monte Carlo temperature scan with the model's ground state and spin waves (2 spins and 42 couplings per cell, supercells of some thousands of spins): 23 s on 16 vCPUs (AMD EPYC).", "Together these used 3.1 vCPU-hours."]}}